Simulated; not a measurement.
{"formula": "K3UBr6", "space_group": "P2_1/c", "property": "orbital make-up of the electronic states", "method": {"name": "r²SCAN+U (U = 1 eV on uranium), with Löwdin's projections of the states", "program": "dft", "known_error": "We haven't tested it with a U on an f shell, and without a U another choice of orbitals often changes a share by 10 to 60% of itself, and typically moves a centre by 0.1 eV, or by 0.3 for an early metal's d and 0.7 for a metal's p."}, "notes": ["The DFT code projects the states on free atoms' orbitals, made orthogonal by Löwdin's method, and our own script averages over energy, so counts and shares are approximate.", "A shell's centre is the mean energy of the middle 80% of its filled states, over all its element's atoms, and its marks are the means around their 10% and 90% points. Its count includes its share of the bonds, so a formally empty shell has one too.", "Energies are from the valence-band top, and states are counted down to −12 eV, or −17 for K 3p, U 6d and Br 4p. A shell may have gaps between its marks, so its centre is a mean and needn't be a level. Weight in a distant band can pull a mark far out, and the centre too.", "The U lowers the filled states of the shell that it acts on and raises the empty ones, so these figures depend on its size.", "In reality the 5f states of U are much changed by spin–orbit coupling and by correlation, which are left out, so their figures are only a rough guide.", "The shares of the highest filled and the lowest empty state are means over any states that are degenerate with them. Those within 0.3 eV can differ, since a flatter band nearby can outweigh that state.", "The rest of the states lies in shells that aren't named, such as most elements' outer s, or in no orbital, as between the atoms. Most metals' empty p shells aren't projected on, so their neighbours' counts and shares take in part of that weight.", "The d shell of U is wide enough to take in part of the neighbours' states, so its weight in the filled states can be too high.", "These states are calculated without spin–orbit coupling, which would split Br 4p.", "The remaining notes are on the crystal's structure and ground state.", "The ground state's moments on uranium are the spins alone, without the orbital moments that spin–orbit coupling brings. The real moments on uranium, and their order, may be quite different, or they may vanish.", "In our tests on UO₂, CeO₂ and CeF₃, the gap in r²SCAN+U was about 1 to 3 eV too narrow (against the measured gaps in Chen and Kaltsoyannis, J. Phys. Chem. C 126, 11426, 2022; Lukens et al., Chemical Science, 2023; and Itoh et al., Journal of Luminescence, 2009).", "With spin–orbit coupling a gap in r²SCAN+U is usually too narrow, so it needn't be nearer the real one than the gap without.", "r²SCAN+U can choose the wrong magnetic order, or give one to a crystal that really has none."], "caution": "The crystal's structure or ground state is in some doubt; see the notes after the results.", "values": {"filled_shells": {"K 3p": {"electrons_per_atom": 6.0, "centre_eV": -14.21, "lower_mark_eV": -14.4, "upper_mark_eV": -14.1}, "U 6d": {"electrons_per_atom": 1.7, "centre_eV": null, "lower_mark_eV": null, "upper_mark_eV": -3.4}, "U 5f": {"electrons_per_atom": 3.2, "centre_eV": -0.08, "lower_mark_eV": -1.8, "upper_mark_eV": 0.0}, "Br 4p": {"electrons_per_atom": 5.6, "centre_eV": -3.27, "lower_mark_eV": -4.1, "upper_mark_eV": -2.7}}, "shares_within_0.3_eV_of_the_valence_band_top_percent": {"U 5f": 95, "Br 4p": 4}, "shares_within_0.3_eV_of_the_conduction_band_bottom_percent": {"U 5f": 57, "U 6d": 30, "Br 4p": 6, "the rest": 7}, "shares_of_the_highest_filled_state_percent": {"U 5f": 94, "Br 4p": 5}, "shares_of_the_lowest_empty_state_percent": {"U 5f": 90, "Br 4p": 4, "the rest": 6}, "other_spins_edge_below_the_valence_band_top_eV": 2.55, "other_spins_edge_above_the_conduction_band_bottom_eV": 0.11, "top_and_bottom_have_opposite_spins": false}, "structure": {"cell": {"a": 7.808, "b": 8.488, "c": 13.52, "beta": 122.99}, "sites": [["K", "2a", 0, 0, 0], ["K", "4e", 0.2063, 0.0858, 0.7409], ["U", "2d", 0.5, 0, 0.5], ["Br", "4e", 0.1356, 0.1772, 0.44], ["Br", "4e", 0.2538, 0.7109, 0.4198], ["Br", "4e", 0.4053, 0.062, 0.2623]], "relaxed_in": "r²SCAN+U (U = 1 eV on uranium)", "starting_structure": "a calculated one from the Alexandria database"}, "ground_state": {"method": "r²SCAN+U", "program": "dft", "energy_above_hull_meV_per_atom": 21, "magnetic_order": "ferromagnetic", "kind_of_order_is_decided_in_this_method": false}, "notes_on_the_results": {"notes": ["Part of U 6d lies far down, among the s bands, which pull its lower mark down to −15.5 eV, and can pull its centre too, which comes out at −5.37 eV, so neither is given as a value.", "The highest energy at which K 3p holds most of the states is −14.00 eV, and the next band begins 9.45 eV above that.", "The remaining notes are on the crystal's structure and ground state.", "The magnetic order is undecided, since the lowest states are too close to rank with confidence. The spins lie 7.8 Å or more apart and hardly couple, so they would be paramagnetic at all but the lowest temperatures.", "The electrons with a U may settle in several states, and this is the lowest that a search found in this cell."]}, "run_times": {"this_property": ["r²SCAN+U single point with density of states (20 atoms, 36 k-points, 245-point k-mesh for the density of states, spin-polarised): 74 s on 16 vCPUs (AMD EPYC)."]}}